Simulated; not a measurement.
{"formula": "MnPd2As", "space_group": "Fm-3m", "property": "plasma frequency and Fermi velocity", "method": {"name": "r²SCAN", "program": "The DFT code and BoltzTraP2 26.3.1", "known_error": "In our tests on 28 metals, its plasma frequencies missed the measured ones by 13% in the median and were mostly too high, most of all in the magnets Fe and FeSn, at 1.7 and 2.6 times the measured."}, "notes": ["BoltzTraP2 interpolated the bands from 120 irreducible k-points. The sums over the Fermi surface are at 300 K, without spin–orbit coupling. The plasma frequency is Drude's, unscreened. All electrons are taken to have one mean free path λ, which isn't calculated. Correlations that make electrons heavier are left out.", "These are the figures of the magnetic order that is given, and can change much with that order.", "The remaining notes are on the crystal's structure and ground state.", "r²SCAN can give a metal moments that are too large, or that the real one lacks, and can choose the wrong order."], "structure": {"cell": {"a": 6.254}, "sites": [["Mn", "4a", 0, 0, 0], ["Pd", "8c", 0.25, 0.25, 0.25], ["As", "4b", 0.5, 0.5, 0.5]], "relaxed_in": "r²SCAN", "starting_structure": "a calculated one from the Materials Project"}, "values": {"plasma_frequency_eV": 5.18, "rms_fermi_velocity_1e5_m_per_s": 6.3, "resistivity_times_mean_free_path_1e-16_ohm_m2": 12.3, "spin_polarisation_of_current_percent": 29}, "ground_state": {"method": "r²SCAN", "program": "dft", "energy_above_hull_meV_per_atom": 105, "magnetic_order": "ferromagnetic"}, "notes_on_the_results": {"notes": ["The mean plasma frequency is 4.15 eV for the majority spin and 3.10 eV for the minority spin, which add in squares. In these sums the two spins have 0.19 and 0.21 states per eV and atom, with root-mean-square velocities of 7.37 and 5.16 × 10⁵ m/s. With one relaxation time, the current's spin polarisation is 29%, in favour of the majority spin."]}, "run_times": {"this_property": ["r²SCAN single point with band energies, 2 runs (4 atoms, 15×15×15 k-mesh, spin-polarised): 35 s (bands at 56 k-points) and 39 s (bands at 120 k-points) on 4 vCPUs (AMD EPYC).", "r²SCAN single point with band energies (4 atoms, 15×15×15 k-mesh, bands at 320 k-points, spin-polarised): 17 s on 16 vCPUs (AMD EPYC).", "BoltzTraP2, band interpolation and Boltzmann transport, 2 runs (4 atoms, 5 bands): 9 s (120 irreducible k-points) and 10 s (56 irreducible k-points) on 4 vCPUs (AMD EPYC).", "Together these used 11 vCPU-minutes."]}}